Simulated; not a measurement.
{"material": "amorphous Sm₀.₈Nb₀.₂O₁.₇ on GaN", "family": "amorphous insulators on GaN and silicon carbide", "design": {"channel": "GaN", "host": "Sm", "guest": "Nb", "share": 0.2, "nitrogen": 0}, "what": "one periodic stack of amorphous Sm₀.₈Nb₀.₂O₁.₇ and GaN(0001), with two interfaces", "formula": "Ga120Nb7Sm29H18N120O70", "method": "Quenched from the melt with the learned potential PET-MAD, and partly relaxed in r²SCAN (our DFT code) with the channel's inner planes held. The barriers use this stack's line-up, HSE06 edges for the channel, and dielectric-dependent PBE0 edges for the vibrating glass. The channel is two mirrored halves, whose backs are capped with hydrogen and face each other across a gap.", "check_against_measurements": {"summary": "Barriers for holes were compared with 18 photoemission values from three groups, mostly of simple oxides on GaN. A change of insulator within one group's values was 0.63 eV off, against 1.03 eV for predicting no change, but among the metal oxides alone it was hardly better than predicting no change. Barriers for electrons failed the same check (1.6 eV off, no better than no change), and oxynitrides, the interface's own dipole and the other properties are unchecked.", "properties": {"barrier for holes": {"bar": "missed, with an error in a change of 0.63 eV, where 0.5 was allowed and predicting no change gives 1.03", "least_change_taken_as_resolved": "0.65 eV"}}, "failed": {"barrier for electrons": "an error in a change of 1.63 eV, against a bar of 0.50 and 1.60 for predicting no change"}}, "known_limit": "Against 12 measured cases on GaN and SiC, ten of this method's conduction edges were within about 0.8 eV, as often high as low. MgO's was about 3 eV too low, and that of an oxide of Al and Ti 1.5 eV too high. So a change in the barrier for electrons between insulators was no better than predicting none. Where our DFT code holds a lanthanide's 4f shell in the core, it uses pslibrary's PAW files with an added f projector. That projector was set by agreement with VASP, so a repeat in VASP isn't wholly independent.", "caveats": ["The learned potential treated Sm as Y. DFT has Sm with its 4f shell in the core, so the edges leave out any 4f levels.", "By our own rule, a cell is partly crystallised if its cations' strongest Bragg peak is over half a perfect crystal's. Glassy ones have 0.15 to 0.4 of it, and some lie between.", "The hybrid's gaps of these glasses can miss those of real films by about 2 eV either way. Silica's is 9.9 eV against a measured 8.9 (Afanas'ev and Stesmans, 2000), and MgO's barriers on GaN are 2.3 eV for holes and 0.1 for electrons, against a measured 1.2 and 2.8 (Supardan and colleagues, 2019)."], "quench_ps": 13.8, "partly_crystallised": false, "strongest_bragg_peak_of_the_cations": 0.267, "barriers_ev": {"electrons": 0.974, "holes": 1.18}, "r2scan_gap_at_one_k_point_ev": 2.203, "largest_force_left_ev_angstrom": 0.098, "structure_from_learned_potential": {"lattice_angstrom": [[9.567, 5.524, 0.0], [-9.567, 5.524, 0.0], [0.0, 0.0, 45.326]], "sites_fractional": [["Ga", 0.0001, 0.5031, 0.6189], ["Ga", 0.1684, 0.8432, 0.6201], ["Ga", 0.9969, 0.0025, 0.6172], ["Ga", 0.1659, 0.338, 0.6192], ["Ga", 0.3296, 0.6693, 0.6169], ["Ga", 0.3357, 0.1737, 0.6188], ["Ga", 0.5034, 0.5062, 0.6186], ["Ga", 0.6624, 0.8386, 0.6188], ["Ga", 0.4993, 0.0028, 0.6181], ["Ga", 0.6622, 0.3338, 0.621], ["Ga", 0.8331, 0.6699, 0.6195], ["Ga", 0.8398, 0.1748, 0.6178], ["N", 0.1624, 0.6724, 0.605], ["N", 0.3341, 0.0064, 0.6047], ["N", 0.167, 0.1714, 0.6052], ["N", 0.3329, 0.5018, 0.6048], ["N", 0.4969, 0.8359, 0.6039], ["N", 0.5009, 0.338, 0.6046], ["N", 0.6693, 0.6744, 0.6047], ["N", 0.8303, 0.0038, 0.6042], ["N", 0.6686, 0.1712, 0.6054], ["N", 0.8314, 0.5006, 0.606], ["N", 0.0002, 0.836, 0.6049], ["N", 0.0037, 0.3409, 0.604], ["Ga", 0.1657, 0.6676, 0.5618], ["Ga", 0.3331, 0.0006, 0.5618], ["Ga", 0.1672, 0.1676, 0.5619], ["Ga", 0.3333, 0.4996, 0.5618], ["Ga", 0.5001, 0.8339, 0.5613], ["Ga", 0.5005, 0.3338, 0.5619], ["Ga", 0.6674, 0.6679, 0.5619], ["Ga", 0.8324, 0.0002, 0.5614], ["Ga", 0.6669, 0.1678, 0.5621], ["Ga", 0.8328, 0.4998, 0.5624], ["Ga", 0.0003, 0.8332, 0.5619], ["Ga", 0.0008, 0.3345, 0.5613], ["N", 0.0, 0.5, 0.5476], ["N", 0.1667, 0.8333, 0.5476], ["N", 0.0, 0.0, 0.5476], ["N", 0.1667, 0.3333, 0.5476], ["N", 0.3333, 0.6667, 0.5476], ["N", 0.3333, 0.1667, 0.5476], ["N", 0.5, 0.5, 0.5476], ["N", 0.6667, 0.8333, 0.5476], ["N", 0.5, 0.0, 0.5476], ["N", 0.6667, 0.3333, 0.5476], ["N", 0.8333, 0.6667, 0.5476], ["N", 0.8333, 0.1667, 0.5476], ["Ga", 0.0, 0.5, 0.5044], ["Ga", 0.1667, 0.8333, 0.5044], ["Ga", 0.0, 0.0, 0.5044], ["Ga", 0.1667, 0.3333, 0.5044], ["Ga", 0.3333, 0.6667, 0.5044], ["Ga", 0.3333, 0.1667, 0.5044], ["Ga", 0.5, 0.5, 0.5044], ["Ga", 0.6667, 0.8333, 0.5044], ["Ga", 0.5, 0.0, 0.5044], ["Ga", 0.6667, 0.3333, 0.5044], ["Ga", 0.8333, 0.6667, 0.5044], ["Ga", 0.8333, 0.1667, 0.5044], ["N", 0.1667, 0.6667, 0.4903], ["N", 0.3333, 1.0, 0.4903], ["N", 0.1667, 0.1667, 0.4903], ["N", 0.3333, 0.5, 0.4903], ["N", 0.5, 0.8333, 0.4903], ["N", 0.5, 0.3333, 0.4903], ["N", 0.6667, 0.6667, 0.4903], ["N", 0.8333, 1.0, 0.4903], ["N", 0.6667, 0.1667, 0.4903], ["N", 0.8333, 0.5, 0.4903], ["N", 0.0, 0.8333, 0.4903], ["N", 1.0, 0.3333, 0.4903], ["Ga", 0.1667, 0.6667, 0.4471], ["Ga", 0.3333, 1.0, 0.4471], ["Ga", 0.1667, 0.1667, 0.4471], ["Ga", 0.3333, 0.5, 0.4471], ["Ga", 0.5, 0.8333, 0.4471], ["Ga", 0.5, 0.3333, 0.4471], ["Ga", 0.6667, 0.6667, 0.4471], ["Ga", 0.8333, 1.0, 0.4471], ["Ga", 0.6667, 0.1667, 0.4471], ["Ga", 0.8333, 0.5, 0.4471], ["Ga", 0.0, 0.8333, 0.4471], ["Ga", 1.0, 0.3333, 0.4471], ["N", 0.0, 0.5, 0.433], ["N", 0.1667, 0.8333, 0.433], ["N", 0.0, 0.0, 0.433], ["N", 0.1667, 0.3333, 0.433], ["N", 0.3333, 0.6667, 0.433], ["N", 0.3333, 0.1667, 0.433], ["N", 0.5, 0.5, 0.433], ["N", 0.6667, 0.8333, 0.433], ["N", 0.5, 0.0, 0.433], ["N", 0.6667, 0.3333, 0.433], ["N", 0.8333, 0.6667, 0.433], ["N", 0.8333, 0.1667, 0.433], ["Ga", 0.0, 0.5, 0.3898], ["Ga", 0.1667, 0.8333, 0.3898], ["Ga", 0.0, 0.0, 0.3898], ["Ga", 0.1667, 0.3333, 0.3898], ["Ga", 0.3333, 0.6667, 0.3898], ["Ga", 0.3333, 0.1667, 0.3898], ["Ga", 0.5, 0.5, 0.3898], ["Ga", 0.6667, 0.8333, 0.3898], ["Ga", 0.5, 0.0, 0.3898], ["Ga", 0.6667, 0.3333, 0.3898], ["Ga", 0.8333, 0.6667, 0.3898], ["Ga", 0.8333, 0.1667, 0.3898], ["N", 0.1667, 0.6667, 0.3757], ["N", 0.3333, 1.0, 0.3757], ["N", 0.1667, 0.1667, 0.3757], ["N", 0.3333, 0.5, 0.3757], ["N", 0.5, 0.8333, 0.3757], ["N", 0.5, 0.3333, 0.3757], ["N", 0.6667, 0.6667, 0.3757], ["N", 0.8333, 1.0, 0.3757], ["N", 0.6667, 0.1667, 0.3757], ["N", 0.8333, 0.5, 0.3757], ["N", 0.0, 0.8333, 0.3757], ["N", 1.0, 0.3333, 0.3757], ["H", 0.3333, 1.0, 0.3532], ["H", 0.1667, 0.1667, 0.3532], ["H", 0.3333, 0.5, 0.3532], ["H", 0.5, 0.8333, 0.3532], ["H", 0.6667, 0.6667, 0.3532], ["H", 0.6667, 0.1667, 0.3532], ["H", 0.8333, 0.5, 0.3532], ["H", 0.0, 0.8333, 0.3532], ["H", 1.0, 0.3333, 0.3532], ["Ga", 0.9974, 0.4943, 0.9998], ["Ga", 0.1669, 0.8344, 0.9994], ["Ga", 0.9988, 0.9965, 0.0006], ["Ga", 0.1659, 0.3287, 0.0025], ["Ga", 0.3303, 0.6633, 0.9991], ["Ga", 0.3338, 0.1681, 0.9989], ["Ga", 0.4995, 0.4998, 0.9993], ["Ga", 0.6733, 0.8375, 0.0002], ["Ga", 0.5005, 0.0002, 0.0073], ["Ga", 0.6653, 0.3345, 0.9987], ["Ga", 0.8376, 0.6657, 0.9983], ["Ga", 0.8367, 0.1645, 0.0006], ["N", 0.1661, 0.6656, 0.0135], ["N", 0.3342, 0.001, 0.0145], ["N", 0.1663, 0.1622, 0.0147], ["N", 0.3338, 0.5001, 0.0144], ["N", 0.4996, 0.8308, 0.0131], ["N", 0.4997, 0.3338, 0.014], ["N", 0.6688, 0.6669, 0.0131], ["N", 0.8355, 0.0008, 0.0157], ["N", 0.669, 0.1676, 0.0138], ["N", 0.8316, 0.4978, 0.014], ["N", 0.9998, 0.8313, 0.0145], ["N", 0.9999, 0.3306, 0.015], ["Ga", 0.1664, 0.6664, 0.0567], ["Ga", 0.3314, 0.0002, 0.0579], ["Ga", 0.1666, 0.1656, 0.0574], ["Ga", 0.3341, 0.5002, 0.0573], ["Ga", 0.4998, 0.831, 0.0577], ["Ga", 0.5001, 0.3335, 0.0568], ["Ga", 0.6674, 0.666, 0.0565], ["Ga", 0.8341, 0.0002, 0.0578], ["Ga", 0.669, 0.1692, 0.0578], ["Ga", 0.8333, 0.5004, 0.0568], ["Ga", 0.9993, 0.8326, 0.0571], ["Ga", 0.0001, 0.3334, 0.0576], ["N", 0.0, 0.5, 0.0714], ["N", 0.1667, 0.8333, 0.0714], ["N", 0.0, 0.0, 0.0714], ["N", 0.1667, 0.3333, 0.0714], ["N", 0.3333, 0.6667, 0.0714], ["N", 0.3333, 0.1667, 0.0714], ["N", 0.5, 0.5, 0.0714], ["N", 0.6667, 0.8333, 0.0714], ["N", 0.5, 0.0, 0.0714], ["N", 0.6667, 0.3333, 0.0714], ["N", 0.8333, 0.6667, 0.0714], ["N", 0.8333, 0.1667, 0.0714], ["Ga", 0.0, 0.5, 0.1146], ["Ga", 0.1667, 0.8333, 0.1146], ["Ga", 0.0, 0.0, 0.1146], ["Ga", 0.1667, 0.3333, 0.1146], ["Ga", 0.3333, 0.6667, 0.1146], ["Ga", 0.3333, 0.1667, 0.1146], ["Ga", 0.5, 0.5, 0.1146], ["Ga", 0.6667, 0.8333, 0.1146], ["Ga", 0.5, 0.0, 0.1146], ["Ga", 0.6667, 0.3333, 0.1146], ["Ga", 0.8333, 0.6667, 0.1146], ["Ga", 0.8333, 0.1667, 0.1146], ["N", 0.1667, 0.6667, 0.1287], ["N", 0.3333, 1.0, 0.1287], ["N", 0.1667, 0.1667, 0.1287], ["N", 0.3333, 0.5, 0.1287], ["N", 0.5, 0.8333, 0.1287], ["N", 0.5, 0.3333, 0.1287], ["N", 0.6667, 0.6667, 0.1287], ["N", 0.8333, 1.0, 0.1287], ["N", 0.6667, 0.1667, 0.1287], ["N", 0.8333, 0.5, 0.1287], ["N", 0.0, 0.8333, 0.1287], ["N", 1.0, 0.3333, 0.1287], ["Ga", 0.1667, 0.6667, 0.1719], ["Ga", 0.3333, 1.0, 0.1719], ["Ga", 0.1667, 0.1667, 0.1719], ["Ga", 0.3333, 0.5, 0.1719], ["Ga", 0.5, 0.8333, 0.1719], ["Ga", 0.5, 0.3333, 0.1719], ["Ga", 0.6667, 0.6667, 0.1719], ["Ga", 0.8333, 1.0, 0.1719], ["Ga", 0.6667, 0.1667, 0.1719], ["Ga", 0.8333, 0.5, 0.1719], ["Ga", 0.0, 0.8333, 0.1719], ["Ga", 1.0, 0.3333, 0.1719], ["N", 0.0, 0.5, 0.186], ["N", 0.1667, 0.8333, 0.186], ["N", 0.0, 0.0, 0.186], ["N", 0.1667, 0.3333, 0.186], ["N", 0.3333, 0.6667, 0.186], ["N", 0.3333, 0.1667, 0.186], ["N", 0.5, 0.5, 0.186], ["N", 0.6667, 0.8333, 0.186], ["N", 0.5, 0.0, 0.186], ["N", 0.6667, 0.3333, 0.186], ["N", 0.8333, 0.6667, 0.186], ["N", 0.8333, 0.1667, 0.186], ["Ga", 0.0, 0.5, 0.2292], ["Ga", 0.1667, 0.8333, 0.2292], ["Ga", 0.0, 0.0, 0.2292], ["Ga", 0.1667, 0.3333, 0.2292], ["Ga", 0.3333, 0.6667, 0.2292], ["Ga", 0.3333, 0.1667, 0.2292], ["Ga", 0.5, 0.5, 0.2292], ["Ga", 0.6667, 0.8333, 0.2292], ["Ga", 0.5, 0.0, 0.2292], ["Ga", 0.6667, 0.3333, 0.2292], ["Ga", 0.8333, 0.6667, 0.2292], ["Ga", 0.8333, 0.1667, 0.2292], ["N", 0.1667, 0.6667, 0.2433], ["N", 0.3333, 1.0, 0.2433], ["N", 0.1667, 0.1667, 0.2433], ["N", 0.3333, 0.5, 0.2433], ["N", 0.5, 0.8333, 0.2433], ["N", 0.5, 0.3333, 0.2433], ["N", 0.6667, 0.6667, 0.2433], ["N", 0.8333, 1.0, 0.2433], ["N", 0.6667, 0.1667, 0.2433], ["N", 0.8333, 0.5, 0.2433], ["N", 0.0, 0.8333, 0.2433], ["N", 1.0, 0.3333, 0.2433], ["H", 0.3333, 1.0, 0.2658], ["H", 0.1667, 0.1667, 0.2658], ["H", 0.3333, 0.5, 0.2658], ["H", 0.5, 0.8333, 0.2658], ["H", 0.6667, 0.6667, 0.2658], ["H", 0.6667, 0.1667, 0.2658], ["H", 0.8333, 0.5, 0.2658], ["H", 0.0, 0.8333, 0.2658], ["H", 1.0, 0.3333, 0.2658], ["O", 0.984, 0.0005, 0.6572], ["O", 0.4084, 0.5272, 0.8199], ["O", 0.8239, 0.3422, 0.7933], ["Sm", 0.4534, 0.6461, 0.6859], ["O", 0.0386, 0.7179, 0.7764], ["O", 0.8475, 0.6661, 0.9573], ["Nb", 0.644, 0.6505, 0.7546], ["O", 0.9268, 0.8784, 0.8163], ["O", 0.651, 0.8502, 0.6599], ["Sm", 0.7606, 0.4668, 0.87], ["Sm", 0.043, 0.2592, 0.8823], ["Sm", 0.8147, 0.8339, 0.6828], ["O", 0.1176, 0.5013, 0.7137], ["O", 0.3389, 0.1554, 0.8995], ["Sm", 0.6822, 0.6792, 0.9352], ["O", 0.6485, 0.3366, 0.6617], ["O", 0.7095, 0.5824, 0.7918], ["O", 0.3711, 0.4403, 0.9079], ["O", 0.3217, 0.1764, 0.7187], ["Sm", 0.4936, 0.3717, 0.6924], ["O", 0.3376, 0.1838, 0.6603], ["O", 0.0021, 0.951, 0.7132], ["O", 0.701, 0.8619, 0.9605], ["O", 0.9517, 0.3015, 0.8411], ["O", 0.532, 0.2283, 0.7796], ["Sm", 0.0296, 0.6595, 0.9337], ["Sm", 0.2499, 0.3609, 0.7471], ["O", 0.6978, 0.0427, 0.8304], ["Sm", 0.639, 0.9537, 0.8754], ["O", 0.5536, 0.7442, 0.8588], ["O", 0.384, 0.8475, 0.7797], ["O", 0.8673, 0.2026, 0.6583], ["O", 0.0053, 0.4979, 0.6619], ["O", 0.8379, 0.2991, 0.7076], ["O", 0.9048, 0.4944, 0.9024], ["O", 0.2073, 0.4977, 0.7735], ["Sm", 0.8083, 0.3095, 0.9303], ["Sm", 0.491, 0.3187, 0.9286], ["Sm", 0.1264, 0.0922, 0.8164], ["Sm", 0.3363, 0.0842, 0.7611], ["O", 0.496, 0.5064, 0.9584], ["O", 0.6334, 0.2663, 0.8947], ["O", 0.8374, 0.6706, 0.6603], ["O", 0.2842, 0.2411, 0.7844], ["O", 0.2292, 0.8903, 0.7289], ["O", 0.4343, 0.9343, 0.8664], ["O", 0.1047, 0.9892, 0.7678], ["Sm", 0.7056, 0.2814, 0.7504], ["O", 0.6521, 0.5476, 0.8962], ["O", 0.9282, 0.6394, 0.8374], ["Sm", 0.1779, 0.6941, 0.6859], ["O", 0.8366, 0.1526, 0.9598], ["O", 0.3441, 0.4354, 0.7055], ["O", 0.1341, 0.4491, 0.9097], ["Sm", 0.4951, 0.3861, 0.8005], ["O", 0.3238, 0.6438, 0.9577], ["Nb", 0.0144, 0.3476, 0.6893], ["Sm", 0.9051, 0.0388, 0.7502], ["O", 0.3118, 0.6637, 0.6568], ["O", 0.2525, 0.009, 0.8343], ["O", 0.1919, 0.8667, 0.6611], ["Sm", 0.4567, 0.7502, 0.8175], ["O", 0.9811, 0.4742, 0.9602], ["Sm", 0.8222, 0.497, 0.687], ["O", 0.9874, 0.9941, 0.9599], ["Sm", 0.2017, 0.8097, 0.8563], ["O", 0.8503, 0.7885, 0.7567], ["O", 0.1668, 0.8484, 0.9599], ["O", 0.5036, 0.0113, 0.6587], ["O", 0.139, 0.3262, 0.661], ["O", 0.8225, 0.1397, 0.9028], ["Sm", 0.4469, 0.1431, 0.8636], ["O", 0.5937, 0.7676, 0.7732], ["O", 0.0445, 0.2228, 0.7183], ["O", 0.7402, 0.9586, 0.7166], ["Nb", 0.2692, 0.4753, 0.937], ["O", 0.2391, 0.6507, 0.8328], ["Sm", 0.4786, 0.522, 0.8661], ["Nb", 0.8602, 0.0221, 0.9336], ["O", 0.5164, 0.5229, 0.6584], ["O", 0.6513, 0.3169, 0.9586], ["Nb", 0.8361, 0.1928, 0.808], ["O", 0.5429, 0.0878, 0.7219], ["Sm", 0.1477, 0.1505, 0.6845], ["Sm", 0.1705, 0.0116, 0.9286], ["O", 0.6749, 0.4315, 0.7234], ["O", 0.122, 0.8226, 0.8987], ["Sm", 0.6888, 0.0768, 0.6844], ["O", 0.4804, 0.4818, 0.758], ["O", 0.3714, 0.7507, 0.7182], ["O", 0.746, 0.8735, 0.9073], ["O", 0.5438, 0.3708, 0.8462], ["Nb", 0.0369, 0.8358, 0.7388], ["Sm", 0.2099, 0.6767, 0.7569], ["Sm", 0.5478, 0.9155, 0.7468], ["O", 0.6401, 0.6713, 0.7138], ["Nb", 0.8999, 0.7118, 0.8035], ["O", 0.0285, 0.0901, 0.9093], ["Sm", 0.3642, 0.0303, 0.6883], ["Sm", 0.1734, 0.436, 0.8193], ["O", 0.9887, 0.6721, 0.7157], ["O", 0.3335, 0.1678, 0.9591], ["O", 0.9955, 0.1818, 0.7919], ["O", 0.7458, 0.0953, 0.7679], ["O", 0.1837, 0.2723, 0.8471], ["O", 0.1757, 0.3263, 0.9617]]}, "structure_after_r2scan": {"lattice_angstrom": [[9.567, 5.524, 0.0], [-9.567, 5.524, 0.0], [0.0, 0.0, 45.326]], "sites_fractional": [["Ga", 0.9997, 0.5019, 0.6184], ["Ga", 0.1676, 0.8446, 0.6198], ["Ga", 0.9941, 0.9992, 0.6163], ["Ga", 0.1656, 0.3388, 0.6188], ["Ga", 0.3291, 0.6691, 0.6163], ["Ga", 0.3379, 0.1733, 0.6187], ["Ga", 0.502, 0.5039, 0.618], ["Ga", 0.6636, 0.8358, 0.6186], ["Ga", 0.4983, 0.0001, 0.6182], ["Ga", 0.661, 0.3319, 0.6212], ["Ga", 0.8318, 0.6653, 0.6176], ["Ga", 0.8405, 0.175, 0.6173], ["N", 0.1618, 0.673, 0.6048], ["N", 0.3348, 0.0058, 0.6045], ["N", 0.1666, 0.1703, 0.6056], ["N", 0.3321, 0.5017, 0.6044], ["N", 0.498, 0.8345, 0.6038], ["N", 0.5015, 0.3372, 0.6042], ["N", 0.6681, 0.6719, 0.6041], ["N", 0.8292, 0.0033, 0.6038], ["N", 0.6679, 0.1692, 0.6056], ["N", 0.8302, 0.4961, 0.6052], ["N", 0.9991, 0.8343, 0.6041], ["N", 0.0037, 0.3403, 0.6034], ["Ga", 0.1653, 0.6677, 0.5618], ["Ga", 0.3334, 0.0005, 0.5617], ["Ga", 0.1674, 0.1677, 0.5621], ["Ga", 0.3332, 0.4997, 0.5616], ["Ga", 0.5004, 0.8339, 0.5613], ["Ga", 0.5008, 0.3338, 0.5617], ["Ga", 0.667, 0.6676, 0.5616], ["Ga", 0.8321, 0.0001, 0.5613], ["Ga", 0.6667, 0.1675, 0.5623], ["Ga", 0.8324, 0.4986, 0.5621], ["Ga", 0.0003, 0.8329, 0.5615], ["Ga", 0.0008, 0.3345, 0.561], ["N", 0.0, 0.5, 0.5476], ["N", 0.1667, 0.8333, 0.5476], ["N", 0.0, 0.0, 0.5476], ["N", 0.1667, 0.3333, 0.5476], ["N", 0.3333, 0.6667, 0.5476], ["N", 0.3333, 0.1667, 0.5476], ["N", 0.5, 0.5, 0.5476], ["N", 0.6667, 0.8333, 0.5476], ["N", 0.5, 0.0, 0.5476], ["N", 0.6667, 0.3333, 0.5476], ["N", 0.8333, 0.6667, 0.5476], ["N", 0.8333, 0.1667, 0.5476], ["Ga", 0.0, 0.5, 0.5044], ["Ga", 0.1667, 0.8333, 0.5044], ["Ga", 0.0, 0.0, 0.5044], ["Ga", 0.1667, 0.3333, 0.5044], ["Ga", 0.3333, 0.6667, 0.5044], ["Ga", 0.3333, 0.1667, 0.5044], ["Ga", 0.5, 0.5, 0.5044], ["Ga", 0.6667, 0.8333, 0.5044], ["Ga", 0.5, 0.0, 0.5044], ["Ga", 0.6667, 0.3333, 0.5044], ["Ga", 0.8333, 0.6667, 0.5044], ["Ga", 0.8333, 0.1667, 0.5044], ["N", 0.1667, 0.6667, 0.4903], ["N", 0.3333, 1.0, 0.4903], ["N", 0.1667, 0.1667, 0.4903], ["N", 0.3333, 0.5, 0.4903], ["N", 0.5, 0.8333, 0.4903], ["N", 0.5, 0.3333, 0.4903], ["N", 0.6667, 0.6667, 0.4903], ["N", 0.8333, 1.0, 0.4903], ["N", 0.6667, 0.1667, 0.4903], ["N", 0.8333, 0.5, 0.4903], ["N", 0.0, 0.8333, 0.4903], ["N", 1.0, 0.3333, 0.4903], ["Ga", 0.1667, 0.6667, 0.4471], ["Ga", 0.3333, 1.0, 0.4471], ["Ga", 0.1667, 0.1667, 0.4471], ["Ga", 0.3333, 0.5, 0.4471], ["Ga", 0.5, 0.8333, 0.4471], ["Ga", 0.5, 0.3333, 0.4471], ["Ga", 0.6667, 0.6667, 0.4471], ["Ga", 0.8333, 1.0, 0.4471], ["Ga", 0.6667, 0.1667, 0.4471], ["Ga", 0.8333, 0.5, 0.4471], ["Ga", 0.0, 0.8333, 0.4471], ["Ga", 1.0, 0.3333, 0.4471], ["N", 0.0, 0.5, 0.433], ["N", 0.1667, 0.8333, 0.433], ["N", 0.0, 0.0, 0.433], ["N", 0.1667, 0.3333, 0.433], ["N", 0.3333, 0.6667, 0.433], ["N", 0.3333, 0.1667, 0.433], ["N", 0.5, 0.5, 0.433], ["N", 0.6667, 0.8333, 0.433], ["N", 0.5, 0.0, 0.433], ["N", 0.6667, 0.3333, 0.433], ["N", 0.8333, 0.6667, 0.433], ["N", 0.8333, 0.1667, 0.433], ["Ga", 0.0, 0.5, 0.3898], ["Ga", 0.1667, 0.8333, 0.3898], ["Ga", 0.0, 0.0, 0.3898], ["Ga", 0.1667, 0.3333, 0.3898], ["Ga", 0.3333, 0.6667, 0.3898], ["Ga", 0.3333, 0.1667, 0.3898], ["Ga", 0.5, 0.5, 0.3898], ["Ga", 0.6667, 0.8333, 0.3898], ["Ga", 0.5, 0.0, 0.3898], ["Ga", 0.6667, 0.3333, 0.3898], ["Ga", 0.8333, 0.6667, 0.3898], ["Ga", 0.8333, 0.1667, 0.3898], ["N", 0.1667, 0.6667, 0.3757], ["N", 0.3333, 1.0, 0.3757], ["N", 0.1667, 0.1667, 0.3757], ["N", 0.3333, 0.5, 0.3757], ["N", 0.5, 0.8333, 0.3757], ["N", 0.5, 0.3333, 0.3757], ["N", 0.6667, 0.6667, 0.3757], ["N", 0.8333, 1.0, 0.3757], ["N", 0.6667, 0.1667, 0.3757], ["N", 0.8333, 0.5, 0.3757], ["N", 0.0, 0.8333, 0.3757], ["N", 1.0, 0.3333, 0.3757], ["H", 0.3333, 1.0, 0.3532], ["H", 0.1667, 0.1667, 0.3532], ["H", 0.3333, 0.5, 0.3532], ["H", 0.5, 0.8333, 0.3532], ["H", 0.6667, 0.6667, 0.3532], ["H", 0.6667, 0.1667, 0.3532], ["H", 0.8333, 0.5, 0.3532], ["H", 0.0, 0.8333, 0.3532], ["H", 1.0, 0.3333, 0.3532], ["Ga", 0.996, 0.493, 0.0009], ["Ga", 0.1676, 0.8304, 0.9989], ["Ga", 0.0, 0.9943, 0.0014], ["Ga", 0.1642, 0.3283, 0.0027], ["Ga", 0.3305, 0.6637, 0.0001], ["Ga", 0.3323, 0.1647, 0.9983], ["Ga", 0.5013, 0.501, 0.0008], ["Ga", 0.6734, 0.8362, 0.9988], ["Ga", 0.5005, 0.9993, 0.0072], ["Ga", 0.6647, 0.3332, 0.0001], ["Ga", 0.8411, 0.6644, 0.999], ["Ga", 0.8379, 0.1617, 0.0021], ["N", 0.1653, 0.663, 0.0142], ["N", 0.3338, 0.9992, 0.0144], ["N", 0.1669, 0.1628, 0.0145], ["N", 0.3334, 0.4989, 0.0147], ["N", 0.5013, 0.8308, 0.0133], ["N", 0.4973, 0.3321, 0.014], ["N", 0.6707, 0.6672, 0.0132], ["N", 0.8351, 0.9962, 0.0159], ["N", 0.6697, 0.1659, 0.0143], ["N", 0.831, 0.4955, 0.015], ["N", 0.0037, 0.8306, 0.0148], ["N", 0.9999, 0.3294, 0.0158], ["Ga", 0.1661, 0.6664, 0.0569], ["Ga", 0.3312, 1.0, 0.0577], ["Ga", 0.1667, 0.1658, 0.0573], ["Ga", 0.3336, 0.4999, 0.0575], ["Ga", 0.5005, 0.8312, 0.0576], ["Ga", 0.4992, 0.3331, 0.0569], ["Ga", 0.6681, 0.6669, 0.0565], ["Ga", 0.8337, 0.9992, 0.0579], ["Ga", 0.6687, 0.1686, 0.058], ["Ga", 0.8331, 0.5001, 0.0573], ["Ga", 0.0001, 0.8325, 0.0572], ["Ga", 0.0003, 0.3335, 0.0581], ["N", 0.0, 0.5, 0.0714], ["N", 0.1667, 0.8333, 0.0714], ["N", 0.0, 0.0, 0.0714], ["N", 0.1667, 0.3333, 0.0714], ["N", 0.3333, 0.6667, 0.0714], ["N", 0.3333, 0.1667, 0.0714], ["N", 0.5, 0.5, 0.0714], ["N", 0.6667, 0.8333, 0.0714], ["N", 0.5, 0.0, 0.0714], ["N", 0.6667, 0.3333, 0.0714], ["N", 0.8333, 0.6667, 0.0714], ["N", 0.8333, 0.1667, 0.0714], ["Ga", 0.0, 0.5, 0.1146], ["Ga", 0.1667, 0.8333, 0.1146], ["Ga", 0.0, 0.0, 0.1146], ["Ga", 0.1667, 0.3333, 0.1146], ["Ga", 0.3333, 0.6667, 0.1146], ["Ga", 0.3333, 0.1667, 0.1146], ["Ga", 0.5, 0.5, 0.1146], ["Ga", 0.6667, 0.8333, 0.1146], ["Ga", 0.5, 0.0, 0.1146], ["Ga", 0.6667, 0.3333, 0.1146], ["Ga", 0.8333, 0.6667, 0.1146], ["Ga", 0.8333, 0.1667, 0.1146], ["N", 0.1667, 0.6667, 0.1287], ["N", 0.3333, 1.0, 0.1287], ["N", 0.1667, 0.1667, 0.1287], ["N", 0.3333, 0.5, 0.1287], ["N", 0.5, 0.8333, 0.1287], ["N", 0.5, 0.3333, 0.1287], ["N", 0.6667, 0.6667, 0.1287], ["N", 0.8333, 1.0, 0.1287], ["N", 0.6667, 0.1667, 0.1287], ["N", 0.8333, 0.5, 0.1287], ["N", 0.0, 0.8333, 0.1287], ["N", 1.0, 0.3333, 0.1287], ["Ga", 0.1667, 0.6667, 0.1719], ["Ga", 0.3333, 1.0, 0.1719], ["Ga", 0.1667, 0.1667, 0.1719], ["Ga", 0.3333, 0.5, 0.1719], ["Ga", 0.5, 0.8333, 0.1719], ["Ga", 0.5, 0.3333, 0.1719], ["Ga", 0.6667, 0.6667, 0.1719], ["Ga", 0.8333, 1.0, 0.1719], ["Ga", 0.6667, 0.1667, 0.1719], ["Ga", 0.8333, 0.5, 0.1719], ["Ga", 0.0, 0.8333, 0.1719], ["Ga", 1.0, 0.3333, 0.1719], ["N", 0.0, 0.5, 0.186], ["N", 0.1667, 0.8333, 0.186], ["N", 0.0, 0.0, 0.186], ["N", 0.1667, 0.3333, 0.186], ["N", 0.3333, 0.6667, 0.186], ["N", 0.3333, 0.1667, 0.186], ["N", 0.5, 0.5, 0.186], ["N", 0.6667, 0.8333, 0.186], ["N", 0.5, 0.0, 0.186], ["N", 0.6667, 0.3333, 0.186], ["N", 0.8333, 0.6667, 0.186], ["N", 0.8333, 0.1667, 0.186], ["Ga", 0.0, 0.5, 0.2292], ["Ga", 0.1667, 0.8333, 0.2292], ["Ga", 0.0, 0.0, 0.2292], ["Ga", 0.1667, 0.3333, 0.2292], ["Ga", 0.3333, 0.6667, 0.2292], ["Ga", 0.3333, 0.1667, 0.2292], ["Ga", 0.5, 0.5, 0.2292], ["Ga", 0.6667, 0.8333, 0.2292], ["Ga", 0.5, 0.0, 0.2292], ["Ga", 0.6667, 0.3333, 0.2292], ["Ga", 0.8333, 0.6667, 0.2292], ["Ga", 0.8333, 0.1667, 0.2292], ["N", 0.1667, 0.6667, 0.2433], ["N", 0.3333, 1.0, 0.2433], ["N", 0.1667, 0.1667, 0.2433], ["N", 0.3333, 0.5, 0.2433], ["N", 0.5, 0.8333, 0.2433], ["N", 0.5, 0.3333, 0.2433], ["N", 0.6667, 0.6667, 0.2433], ["N", 0.8333, 1.0, 0.2433], ["N", 0.6667, 0.1667, 0.2433], ["N", 0.8333, 0.5, 0.2433], ["N", 0.0, 0.8333, 0.2433], ["N", 1.0, 0.3333, 0.2433], ["H", 0.3333, 1.0, 0.2658], ["H", 0.1667, 0.1667, 0.2658], ["H", 0.3333, 0.5, 0.2658], ["H", 0.5, 0.8333, 0.2658], ["H", 0.6667, 0.6667, 0.2658], ["H", 0.6667, 0.1667, 0.2658], ["H", 0.8333, 0.5, 0.2658], ["H", 0.0, 0.8333, 0.2658], ["H", 1.0, 0.3333, 0.2658], ["O", 0.9743, 0.9911, 0.6561], ["O", 0.4176, 0.519, 0.8209], ["O", 0.8116, 0.3293, 0.7983], ["Sm", 0.4535, 0.6478, 0.6857], ["O", 0.0493, 0.7312, 0.7772], ["O", 0.8558, 0.6584, 0.9593], ["Nb", 0.6435, 0.6287, 0.7539], ["O", 0.9104, 0.8657, 0.8182], ["O", 0.6572, 0.8419, 0.6597], ["Sm", 0.7795, 0.447, 0.8695], ["Sm", 0.0539, 0.2941, 0.8884], ["Sm", 0.8245, 0.8156, 0.6842], ["O", 0.077, 0.5023, 0.7147], ["O", 0.3381, 0.1085, 0.8959], ["Sm", 0.7017, 0.6701, 0.9341], ["O", 0.6426, 0.3265, 0.6618], ["O", 0.7153, 0.5701, 0.7914], ["O", 0.3587, 0.391, 0.9112], ["O", 0.3205, 0.1789, 0.7189], ["Sm", 0.4961, 0.3784, 0.6953], ["O", 0.3461, 0.188, 0.6596], ["O", 0.0104, 0.9638, 0.7141], ["O", 0.6969, 0.8567, 0.9588], ["O", 0.9476, 0.2893, 0.8443], ["O", 0.5187, 0.1914, 0.7832], ["Sm", 0.1109, 0.6357, 0.9308], ["Sm", 0.2457, 0.3124, 0.7477], ["O", 0.6836, 0.0358, 0.8352], ["Sm", 0.6385, 0.9339, 0.8802], ["O", 0.5545, 0.7184, 0.8649], ["O", 0.3747, 0.8399, 0.783], ["O", 0.8732, 0.204, 0.6578], ["O", 0.0057, 0.4953, 0.6604], ["O", 0.829, 0.2822, 0.707], ["O", 0.9407, 0.4487, 0.8994], ["O", 0.1937, 0.4606, 0.7702], ["Sm", 0.8034, 0.2932, 0.9339], ["Sm", 0.4873, 0.287, 0.9253], ["Sm", 0.1135, 0.0847, 0.8248], ["Sm", 0.313, 0.0141, 0.7784], ["O", 0.4921, 0.5132, 0.9593], ["O", 0.6365, 0.2356, 0.8946], ["O", 0.8326, 0.6524, 0.6576], ["O", 0.2744, 0.2379, 0.7949], ["O", 0.2257, 0.8801, 0.7315], ["O", 0.4215, 0.8876, 0.8622], ["O", 0.0975, 0.0004, 0.7688], ["Sm", 0.7017, 0.2657, 0.752], ["O", 0.6551, 0.5115, 0.898], ["O", 0.9338, 0.6334, 0.8358], ["Sm", 0.173, 0.6988, 0.6855], ["O", 0.8457, 0.1449, 0.962], ["O", 0.331, 0.4328, 0.7064], ["O", 0.2144, 0.5133, 0.9093], ["Sm", 0.5015, 0.3712, 0.8016], ["O", 0.3215, 0.646, 0.9592], ["Nb", 0.0105, 0.3435, 0.6895], ["Sm", 0.9037, 0.0313, 0.7528], ["O", 0.3091, 0.6668, 0.656], ["O", 0.2512, 0.9847, 0.8283], ["O", 0.1844, 0.8764, 0.6605], ["Sm", 0.4619, 0.7436, 0.8214], ["O", 0.9775, 0.4636, 0.9617], ["Sm", 0.8218, 0.4848, 0.6877], ["O", 0.9892, 0.9813, 0.9611], ["Sm", 0.1838, 0.7762, 0.8529], ["O", 0.8488, 0.78, 0.7576], ["O", 0.1818, 0.8314, 0.9593], ["O", 0.4975, 0.9965, 0.6586], ["O", 0.1409, 0.3351, 0.6603], ["O", 0.8214, 0.1253, 0.9057], ["Sm", 0.4628, 0.1135, 0.8596], ["O", 0.583, 0.7372, 0.7733], ["O", 0.0372, 0.2213, 0.7175], ["O", 0.7302, 0.9324, 0.7188], ["Nb", 0.3071, 0.4783, 0.941], ["O", 0.2298, 0.6259, 0.8286], ["Sm", 0.4641, 0.4863, 0.868], ["Nb", 0.872, 0.0185, 0.9343], ["O", 0.5077, 0.5152, 0.6576], ["O", 0.6417, 0.3076, 0.9605], ["Nb", 0.8267, 0.181, 0.8121], ["O", 0.5522, 0.0771, 0.7219], ["Sm", 0.1485, 0.1511, 0.6816], ["Sm", 0.1597, 0.981, 0.9273], ["O", 0.6879, 0.436, 0.7286], ["O", 0.1101, 0.7871, 0.8974], ["Sm", 0.6903, 0.057, 0.6835], ["O", 0.4812, 0.457, 0.7568], ["O", 0.359, 0.7391, 0.7195], ["O", 0.7825, 0.8686, 0.9067], ["O", 0.5524, 0.3503, 0.8479], ["Nb", 0.0407, 0.8443, 0.7388], ["Sm", 0.197, 0.648, 0.7582], ["Sm", 0.5428, 0.8988, 0.7482], ["O", 0.6347, 0.6426, 0.7131], ["Nb", 0.898, 0.709, 0.8027], ["O", 0.0431, 0.1045, 0.9118], ["Sm", 0.3686, 0.0344, 0.691], ["Sm", 0.1764, 0.4088, 0.8174], ["O", 0.9656, 0.6978, 0.7114], ["O", 0.3239, 0.1501, 0.9586], ["O", 0.9875, 0.1703, 0.7972], ["O", 0.74, 0.0806, 0.7728], ["O", 0.1968, 0.2797, 0.8549], ["O", 0.1702, 0.333, 0.9615]]}, "definitions": "The barrier for holes is the channel's valence edge less the insulator's, and that for electrons is the insulator's conduction edge less the channel's. By our own rule, the glass's valence edge passes over one filled level for every 20 anions, which in oxides usually puts it 0.2 to 0.7 eV under the highest, and with nitrogen can put it further. Its conduction edge passes over up to as many empty levels that are spread over fewer than ten atoms.", "run_times": ["r²SCAN and HSE06 on the channel's crystal in our DFT code (4 atoms): 11 s on 16 vCPUs (Intel Xeon).", "melt, quench and vibrations of the glass with PET-MAD, 6 runs (97 atoms): 1,228 to 1,365 s each on 4 vCPUs (AMD EPYC).", "r²SCAN relaxation of the glass in our DFT code, 6 runs (97 atoms): 435 to 869 s each on 16 vCPUs (Intel Xeon).", "levels of the glass in our DFT code, once with HSE06 and twice with dielectric-dependent PBE0, 6 runs (97 atoms): 341 to 503 s each on 16 vCPUs (Intel Xeon).", "melt and quench of the insulator on the channel with PET-MAD, 10 runs (274 atoms): 863 to 1,478 s each on 16 vCPUs (AMD EPYC).", "r²SCAN relaxation of the stack in our DFT code, 10 runs (364 atoms): 474 to 1,004 s each on 16 vCPUs (Intel Xeon)."]}